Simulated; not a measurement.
{"material": "amorphous Al₃₂Hf₂₄Sc₂₂Si₂₂ oxide", "family": "amorphous high-κ oxides", "design": {"base": "Al", "second": "Hf", "second_percent": 24, "third": "Si", "third_percent": 22, "fourth": "Sc", "fourth_percent": 22, "nitrogen": 0}, "nominal_atomic_percent": {"Al": 11.72, "Hf": 8.79, "O": 63.37, "Sc": 8.06, "Si": 8.06}, "method": "The learned potential PET-MAD-S 1.6 cooled 6 melts of about 100 atoms (starting temperature 3700 to 4400 K) at 81 to 97 K/ps, with its pressure corrected to DFT's, to 45% of their starting temperature, and then to 300 K in a few ps. r²SCAN+rVV10 then relaxed each glass's atoms and volume at 0 K. Springs kept the hot anions from pairing. So fast a quench leaves more disorder than a real glass has, and the composition may really crystallise or unmix. VASP then calculated the cells in r²SCAN+rVV10 at one k-point, without spin. A cell counts as relaxed if no force is over 0.15 eV/Å. A learned potential proposes how the ions follow a strain or a field, and directions in which it slides are pinned. That can leave one cell's modulus a fifth too high. The moduli are Voigt's averages, an upper bound. Neighbours are counted within 1.32 times the cation's usual distance to its three nearest anions, and their means are over the cations. The mean bond length averages each kind of bond's median. The formation energy is from the elements' crystals and molecules, whose runs had their own cutoff and k-meshes, with no correction. The electrons' responses are plain r²SCAN's. The spectrum is of independent electrons on a finer mesh, with the empty bands raised by HSE06's shift. Tauc's line is fitted where α is 30,000 to 200,000 per cm, and no gap is given where it ends well below the cells' lowest transitions. The index is at 633 nm, from ε∞ in a finite field, with that spectrum's dispersion.", "check_against_measurements": {"summary": "Against measurements on dense films and bulk glasses of oxides and oxynitrides, this method's mean error, and its root-mean-square error in a change, were: density 1% low and 5% (45 cases); Young's modulus 18% low and 21% (29 cases); index 1% high and 3% (34 cases); dielectric constant κ 3% low and 37% (76 cases); Tauc gap 13% low and 23% (31 cases, and 1 with no value). Over amorphous materials of all sorts, they were 1% high and 2% for 50 bond lengths, and 1% high and 13% for 53 coordination numbers. No formation energy or thermal conductivity was compared.", "properties": {"density": {"bar": "met", "least_change_taken_as_resolved": "12%"}, "Young's modulus": {"bar": "missed, with an error in a change of 21% (23% among films), against a bar of 11% and 64% for predicting no change", "least_change_taken_as_resolved": "26%"}, "refractive index": {"bar": "missed, with an error in a change of 4.1% among films, against a bar of 3.5% and 19% for predicting no change", "least_change_taken_as_resolved": "7%"}, "dielectric constant κ": {"bar": "missed, with an error in a change of 37% (45% among films), against a bar of 15% and 90% for predicting no change", "least_change_taken_as_resolved": "57%"}, "Tauc gap": {"bar": "missed, with an error in a change of 23%, against a bar of 9% and 39% for predicting no change", "least_change_taken_as_resolved": "26%"}, "mean bond length": {"bar": "missed, with an error in a change of 2.7% among films, against a bar of 2% and 22% for predicting no change", "least_change_taken_as_resolved": "4%"}, "mean coordination number": {"bar": "missed, with an error in a change of 13% (15% among films), against a bar of 10% and 69% for predicting no change", "least_change_taken_as_resolved": "17%"}}}, "density_g_per_cm3": {"mean": 4.827, "standard_error": 0.056, "cells": 6}, "youngs_modulus_gpa": {"mean": 122.435, "standard_error": 7.673, "cells": 6}, "refractive_index": {"mean": 1.835, "standard_error": 0.013, "cells": 4}, "static_dielectric_constant": {"mean": 11.085, "standard_error": 0.534, "cells": 4}, "tauc_gap_ev": {"mean": 5.922, "standard_error": 0.032, "cells": 4}, "mean_coordination": {"mean": 5.122, "standard_error": 0.064, "cells": 6}, "mean_bond_length_angstrom": {"mean": 1.94, "standard_error": 0.005, "cells": 6}, "formation_energy_ev_per_atom": {"mean": -3.392, "standard_error": 0.006, "cells": 6}, "reuss_lower_bound_on_youngs_modulus_gpa": 114.08, "neighbours": {"Al": {"O": {"number": 4.338, "median_distance_angstrom": 1.788}}, "Hf": {"O": {"number": 6.283, "median_distance_angstrom": 2.097}}, "O": {"Al": {"number": 0.806, "median_distance_angstrom": 1.788}, "Hf": {"number": 0.872, "median_distance_angstrom": 2.097}, "Sc": {"number": 0.775, "median_distance_angstrom": 2.126}, "Si": {"number": 0.51, "median_distance_angstrom": 1.634}}, "Sc": {"O": {"number": 6.041, "median_distance_angstrom": 2.126}}, "Si": {"O": {"number": 4.062, "median_distance_angstrom": 1.634}}}, "spectrum": {"note": "Near and below the gap it includes the defect states that so fast a quench leaves.", "photon_energy_ev": [4.9, 5.4, 5.9, 6.4, 6.9, 7.4, 7.9, 8.4, 8.9], "epsilon_2": [0.0, 0.0, 0.016, 0.259, 0.95, 2.082, 2.797, 3.228, 3.448]}, "notes_on_the_results": {"remarks": ["HSE06's highest filled and lowest empty levels at Γ, which may be a defect's, lie 5.96, 5.63, 5.90, 5.70 eV apart in the cells. It puts the six levels on each side of the gap 1.28 eV further apart, on average, than r²SCAN does.", "Tauc's line is fitted to the cells' mean r²SCAN spectrum of independent electrons, raised by that much, where α is 30,000 to 200,000 cm⁻¹. α first reaches 10,000 cm⁻¹ at 6.15 eV and 100,000 cm⁻¹ at 6.75 eV.", "The cells' own indices are 1.867, 1.840, 1.828, 1.805, and those cells' mean density is 4.850 g/cm³."]}, "run_times": ["melt and quench on the learned potential PET-MAD-S 1.6 (with VASP's single points, to correct its pressure), 6 runs (98 to 101 atoms): 6,286 to 6,634 s each on 4 vCPUs (AMD EPYC).", "r²SCAN+rVV10 relaxation in VASP, 6 runs (98 to 101 atoms): 218 to 875 s each on 16 vCPUs (AMD EPYC, Intel Xeon).", "r²SCAN response to a field in VASP, 4 runs (101 atoms): 653 to 1,976 s each on 16 vCPUs (AMD EPYC, Intel Xeon).", "r²SCAN+rVV10 force constants in VASP, 4 runs (101 atoms): 565 to 839 s each on 16 vCPUs (AMD EPYC, Intel Xeon).", "r²SCAN+rVV10 elastic constants in VASP, 6 runs (98 to 101 atoms): 754 to 1,399 s each on 16 vCPUs (AMD EPYC, Intel Xeon).", "HSE06 levels in VASP, 4 runs (101 atoms): 194 to 240 s each on 16 vCPUs (AMD EPYC, Intel Xeon).", "r²SCAN optical spectrum in VASP, 4 runs (101 atoms): 527 to 787 s each on 16 vCPUs (AMD EPYC, Intel Xeon)."]}